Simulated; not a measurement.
{"formula": "BeAl2S4", "space_group": "I-42m", "property": "Bader charges", "method": {"name": "r²SCAN, with Bader's analysis of the density", "program": "our DFT code", "known_error": "In our tests on over 100 crystals, our DFT code's and VASP's mean charges of an element differed by 0.01 e in the median, and by about 0.3 e at most, in perchlorates, where our DFT code's match a calculation with all the electrons."}, "notes": ["A Bader charge is not an oxidation state: in a salt it's usually smaller, and in an alloy it also counts how the atoms share the space.", "Our own script averages the atoms' charges, and gives any maximum of the density on a bond between two like atoms of a non-metal or metalloid to those atoms.", "The remaining notes are on the crystal's structure and ground state.", "The gap in r²SCAN is typically 20 to 30% too narrow, by our tests."], "caution": "The crystal's structure or ground state is in some doubt; see the notes after the results.", "structure": {"cell": {"a": 5.167, "c": 10.083}, "sites": [["Be", "2a", 0, 0, 0], ["Al", "4d", 0, 0.5, 0.25], ["S", "8i", 0.2407, 0.2407, 0.1173]], "relaxed_in": "r²SCAN", "starting_structure": "a calculated one, made by putting other elements into a structure from the Materials Project or the Crystallography Open Database and relaxing it with the learned potential PET-OMat"}, "values": {"mean_charges_e": {"Be": 1.68, "Al": 2.35, "S": -1.59}, "mean_basin_volumes_Å3": {"Be": 2.0, "Al": 5.2, "S": 30.5}}, "ground_state": {"method": "r²SCAN", "program": "our DFT code", "energy_above_hull_meV_per_atom": 0, "magnetic_order": "none"}, "notes_on_the_results": {"notes": ["The remaining notes are on the crystal's structure and ground state.", "Only estimates put some other structures of this formula higher, so one may still be lower. They rest partly on a stored DFT result in our DFT code's r²SCAN+rVV10, shifted by a fit to the scale of our DFT code's r²SCAN, and partly on a structure that a learned potential relaxed, and DFT didn't."]}, "run_times": {"this_property": ["Our DFT code, r²SCAN single point with Bader charges (7 atoms, 288 k-points): 10 s on 4 vCPUs (Intel Xeon)."]}}